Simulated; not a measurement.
{"formula": "Si", "space_group": "Fd-3m", "property": "surface energy and band edges", "of": {"face": "(1 1 1)", "termination": "Si, with Si at 0.79 Å beneath it as cut"}, "method": {"name": "r²SCAN on a slab, with HSE06 for the band edges that are marked so", "program": "dft", "known_error": "In our tests on ten faces, ionisation energies were on average 0.4 eV off in HSE06 and 0.8 in r²SCAN, and up to 1.1 and 1.7 too low (MgO), and seven faces' affinities 0.3 and 0.4 eV off on average, and up to 0.9 and 1.2; the surface energy is untested."}, "notes": ["The band edges given are the crystal's own.", "Broken Si–Si bonds may be left dangling, and a face that rebonds can have a far lower energy and other band edges.", "The surface stress is rough: in our test on one face of a metal, it went from 0.8 to 1.9 N/m with the mesh and the thickness.", "The cut breaks 7.8 Si–Si (2.36 Å) bonds per nm², for the two new faces together.", "The slab is bare and stoichiometric. A learned potential (PET-OMat) chose its cut and starting positions, from which r²SCAN relaxed it, with its middle held. A reconstruction may have been missed."], "caution": "Some of these results are doubtful; see the notes after them.", "structure": {"origin_choice": 2, "cell": {"a": 5.444}, "sites": [["Si", "8a", 0.125, 0.125, 0.125]], "relaxed_in": "r²SCAN", "starting_structure": "a measured one from the Crystallography Open Database", "slab": {"atoms": 14, "thickness_A": 22.0, "surface_cell": {"a": 3.85, "b": 3.85, "gamma": 120.0}}}, "values": {"surface_energy_J_per_m2": 1.77, "ionisation_energy_eV": 5.07, "electron_affinity_eV": 4.3, "ionisation_energy_hse06_eV": 5.23, "electron_affinity_hse06_eV": 4.09, "work_function_eV": 4.7, "gap_at_face_eV": 0.0, "tensile_surface_stress_averaged_over_directions_N_per_m": -0.7, "outer_atoms_move_out_from_slab_middle_A": {"Si": -0.15}}, "measured": ["The measured ionisation energy is 5.27 eV, on the (001) face, for the 2×1 reconstructed surface, by photoelectron spectroscopy, on a single crystal (Cheng et al., Nanomaterials, 2022).", "The measured ionisation energy is 5.15 eV, for a (111) surface cleaved in vacuum, from the photoelectric threshold, on a single crystal (Allen and Gobeli, Physical Review, 1962).", "A measured value depends on the face, and on how clean and flat the surface was.", "Measured: electron affinity 4.01 eV (single crystal, (111) face, photoelectric threshold minus gap).", "Measured: electron affinity 4.05 eV ((111) face).", "Measured: ionisation energy 5.35 eV ((111) face).", "Measured: ionisation energy 5.1 eV ((111) face).", "Measured: ionisation energy 5.3 eV (single crystal, (111) face, 7x7 reconstruction).", "Measured: surface energy 1.24 J/m² (single crystal, (111) face, low temperature, cleavage).", "Measured: surface energy 1.23 J/m² (diamond, single crystal, (111) face).", "Measured: work function 4.6 eV (single crystal, (111) face, 7x7 reconstructed clean surface).", "Measured: work function 5.05 eV (single crystal, (111) face, 298 K, n-type 1 ohm cm, 7x7 reconstructed, UV photoemission secondary cutoff).", "Measured: work function 4.73 eV (single crystal, (111) face, p-type, 2000 ohm cm, ion-bombarded and annealed)."], "ground_state": {"method": "r²SCAN", "program": "dft", "energy_above_hull_meV_per_atom": 0, "magnetic_order": "none"}, "notes_on_the_results": {"notes": ["The face has states of its own at the Fermi level. Moments or a larger reconstruction could open a gap and lower the energy.", "HSE06 was run on a mesh that is coarse for a slab with no gap, so its band edges are less sure.", "The remaining notes are on the crystal's structure and ground state.", "At its size, the gap in r²SCAN is typically 20 to 40% too narrow, by our tests, and can be under half the real one."]}, "run_times": {"this_property": ["The learned potential PET-OMat, screening and relaxations of candidate slabs, 3 runs (at most 128 atoms): from 18 s (1 face) to 69 s (7 faces) on 16 vCPUs (AMD EPYC), summing to 2.0 min.", "r²SCAN relaxation in a fixed cell (24 atoms, 18 k-points, cell with vacuum, 4 steps): 4 s on one H100 GPU.", "r²SCAN relaxation in a fixed cell, 4 runs (cell with vacuum): from 10 s (14 atoms, 100 k-points, 2 steps) to 68 s (22 atoms, 70 k-points, 4 steps) on 16 vCPUs, summing to 2.4 min.", "r²SCAN relaxation in a fixed cell, 3 runs (cell with vacuum): from 13 s (10 atoms, 36 k-points, 4 steps) to 28 s (16 atoms, 30 k-points, 3 steps) on 4 vCPUs, summing to 60 s.", "r²SCAN single point, 8 runs: from 4 s (4 atoms, 416 k-points) to 25 s (24 atoms, 32 k-points, cell with vacuum) on 4 vCPUs, summing to 1.8 min.", "r²SCAN single point, 4 runs (cell with vacuum): from 8 s (14 atoms, 225 k-points) to 26 s (22 atoms, 150 k-points) on 16 vCPUs, summing to 69 s.", "r²SCAN single point with band energies (32 atoms, 32 k-points, bands at 26 k-points, cell with vacuum): 41 s on 16 vCPUs (AMD EPYC).", "r²SCAN single point with band energies, 2 runs (2 atoms, bands at 1 k-point): 1 s (7×7×7 k-mesh) and 1 s (432 k-points) on 4 vCPUs (AMD EPYC).", "HSE06 single point with band energies (2 atoms, 7×7×7 k-mesh, bands at 2 k-points): 4 s on 16 vCPUs (Intel Xeon).", "HSE06 single point, 3 runs (cell with vacuum): from 20 s (10 atoms, 36 k-points) to 2.3 min (24 atoms, 15 k-points) on 16 vCPUs, summing to 4.5 min.", "Together these used 3.1 vCPU-hours and 4 s of an H100.", "These runs were for 3 cuts of its faces together."]}}